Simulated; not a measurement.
{"formula": "TaF5", "space_group": "C2/c", "property": "Bader charges", "method": {"name": "r²SCAN+rVV10, with Bader's analysis of the density", "program": "our DFT code", "known_error": "In our tests on over 100 crystals, our DFT code's and VASP's mean charges of an element differed by 0.01 e in the median, and by about 0.3 e at most, in perchlorates, where our DFT code's match a calculation with all the electrons."}, "notes": ["Sites are numbered by element in the order of the structure's list, and are given only where an element's atoms differ by 0.05 e or more.", "A Bader charge is not an oxidation state: in a salt it's usually smaller, and in an alloy it also counts how the atoms share the space.", "Our own script averages the atoms' charges, and gives any maximum of the density on a bond between two like atoms of a non-metal or metalloid to those atoms.", "The values leave out spin–orbit coupling.", "The remaining notes are on the crystal's structure and ground state.", "The gap of a halide in r²SCAN+rVV10 is typically 25 to 35% too narrow, by our tests.", "With spin–orbit coupling a gap in r²SCAN+rVV10 is usually too narrow, so it needn't be nearer the real one than the gap without."], "caution": "The crystal's structure or ground state is in some doubt; see the notes after the results.", "values": {"mean_charges_e": {"Ta": 3.28, "F": -0.66}, "charges_of_unlike_sites_e": {"F1": -0.7, "F2": -0.65, "F3": -0.64}, "mean_basin_volumes_Å3": {"Ta": 8.8, "F": 14.3}}, "structure": {"cell": {"a": 9.442, "b": 4.904, "c": 7.615, "beta": 114.48}, "sites": [["Ta", "4a", 0, 0, 0], ["F", "4e", 0, 0.1404, 0.25], ["F", "8f", 0.0932, 0.3172, 0.962], ["F", "8f", 0.1956, 0.1541, 0.6389]], "relaxed_in": "r²SCAN+rVV10", "starting_structure": "a calculated one from the Materials Project"}, "ground_state": {"method": "r²SCAN+rVV10", "program": "our DFT code", "energy_above_hull_meV_per_atom": 78, "magnetic_order": "none"}, "notes_on_the_results": {"notes": ["The remaining notes are on the crystal's structure and ground state.", "The crystal's relaxation moved far from the starting structure.", "The crystal lies 78 meV per atom above another structure of this formula, a measured one (COD 1528377) in space group C2/m."]}, "run_times": {"this_property": ["Our DFT code, r²SCAN+rVV10 single point with Bader charges (12 atoms, 240 k-points): 27 s on 16 vCPUs (Intel Xeon)."]}}